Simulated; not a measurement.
{"formula": "La2Pd2Al", "space_group": "C2/c", "property": "electric field gradients and quadrupole couplings", "method": {"name": "r²SCAN", "program": "our DFT code", "known_error": "In our tests on 74 crystals, 83 quadrupole couplings of various elements lay typically 10% from the measured ones, and within 25% four times in five, though small ones can be far off."}, "notes": ["The gradients are for atoms at rest. Vzz is the tensor's principal value of largest size. A coupling is the size of eQVzz/h, for the isotope's tabulated quadrupole moment Q (Stone, IAEA, INDC(NDS)-0833, 2021).", "The gradient at Pd is what is left of large parts that cancel. In our repeats of gradients over 0.3 × 10²¹ V/m² that passed our other checks, our DFT code's and VASP's sizes differed by over a quarter at 3 of 36 sites of Pd and 12 of 55 of Pt."], "caution": "Some of these results are doubtful; see the notes after them.", "values": {"sites": {"La": {"Vzz_1e21_V_per_m2": 9.05, "asymmetry": 0.64, "isotope": "139La", "quadrupole_coupling_size_MHz": 45.1, "highest_NQR_line_MHz": 9.24}, "Pd": {"Vzz_1e21_V_per_m2": 17.0, "asymmetry": 0.11, "isotope": "105Pd", "quadrupole_coupling_size_MHz": 271, "highest_NQR_line_MHz": 81.1}, "Al": {"Vzz_1e21_V_per_m2": -0.6, "asymmetry": 0.08, "Vzz_axis": "at 57° to its shortest bond (to Pd)", "isotope": "27Al", "quadrupole_coupling_size_MHz": 2.13, "highest_NQR_line_MHz": 0.637}}}, "structure": {"cell": {"a": 10.074, "b": 5.777, "c": 8.264, "beta": 104.93}, "sites": [["La", "8f", 0.1489, 0.1466, 0.1496], ["Pd", "8f", 0.1286, 0.3703, 0.5017], ["Al", "4e", 0, 0.648, 0.25]], "relaxed_in": "r²SCAN", "starting_structure": "a calculated one from the Alexandria database"}, "ground_state": {"method": "r²SCAN", "program": "our DFT code", "energy_above_hull_meV_per_atom": 16, "magnetic_order": "none"}, "notes_on_the_results": {"notes": ["By Löwdin's projections, Al's p orbital along the axis of Vzz holds 0.80 electrons, and the two across it 0.78 each on average. These counts move charge from anions to cations, so they compare only between sites with like neighbours, and to about 0.03 electron. In our tests an imbalance of under 0.2 electron followed the gradient poorly.", "At La and Pd, a coarser mesh of k-points may change the gradient by up to a quarter, or by 0.04 × 10²¹ V/m² where it is small.", "The remaining notes are on the crystal's structure and ground state.", "Learned potentials relaxed some other structures of this formula and put them higher, and DFT didn't calculate them, so one may still be lower."]}, "run_times": {"this_property": ["Our DFT code, r²SCAN single point with electric field gradients, 2 runs (10 atoms): 19 s (810 k-points) and 32 s (1,764 k-points) on 16 vCPUs (AMD EPYC).", "Our DFT code, r²SCAN single point (10 atoms, 405 k-points): 16 s on 16 vCPUs (AMD EPYC).", "Together these used 18 vCPU-minutes."]}}